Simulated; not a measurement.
{"formula": "Hg4I", "space_group": "C2/m", "property": "electric field gradients and quadrupole couplings", "method": {"name": "r²SCAN+rVV10", "program": "dft", "known_error": "These runs use's own PAW data, which differ from the ground state's."}, "notes": ["The gradients are for atoms at rest. Vzz is the tensor's principal value of largest size. A coupling is the size of eQVzz/h, for the isotope's tabulated quadrupole moment Q (Stone, IAEA, INDC(NDS)-0833, 2021). A site's number counts its element's sites in the structure's order.", "Spin–orbit coupling is left out, which can move the gradients at and beside Hg and I. In our tests it moved some heavy elements' by next to nothing, and Bi's in Bi₂Se₃ by over half."], "caution": "Some of these results are doubtful; see the notes after them.", "values": {"sites": {"Hg1": {"Vzz_1e21_V_per_m2": -10.9, "asymmetry": 0.09, "Vzz_axis": "towards a neighbouring Hg", "isotope": "201Hg", "quadrupole_coupling_size_MHz": 102, "highest_NQR_line_MHz": 51.3}, "Hg2": {"Vzz_1e21_V_per_m2": -7.91, "asymmetry": 0.39, "Vzz_axis": "towards a neighbouring Hg", "isotope": "201Hg", "quadrupole_coupling_size_MHz": 74.1, "highest_NQR_line_MHz": 37.9}, "Hg3": {"Vzz_1e21_V_per_m2": -12.2, "asymmetry": 0.27, "Vzz_axis": "towards a neighbouring Hg", "isotope": "201Hg", "quadrupole_coupling_size_MHz": 114, "highest_NQR_line_MHz": 57.9}, "Hg4": {"Vzz_1e21_V_per_m2": 10.7, "asymmetry": 0.97, "isotope": "201Hg", "quadrupole_coupling_size_MHz": 100, "highest_NQR_line_MHz": 57.5}, "I": {"Vzz_1e21_V_per_m2": 13.1, "asymmetry": 0.39, "isotope": "127I", "quadrupole_coupling_size_MHz": 218, "highest_NQR_line_MHz": 63.5}}}, "structure": {"cell": {"a": 12.346, "b": 5.216, "c": 9.078, "beta": 92.86}, "sites": [["Hg", "4i", 0.0661, 0, 0.3777], ["Hg", "4i", 0.1126, 0, 0.0674], ["Hg", "4i", 0.2725, 0, 0.8434], ["Hg", "4i", 0.3071, 0, 0.5324], ["I", "4i", 0.4164, 0, 0.2348]], "relaxed_in": "r²SCAN+rVV10", "starting_structure": "a calculated one from the Alexandria database"}, "ground_state": {"method": "r²SCAN+rVV10", "program": "dft", "energy_above_hull_meV_per_atom": null, "magnetic_order": "none"}, "notes_on_the_results": {"notes": ["At I, a coarser mesh of k-points may change the gradient by up to a quarter, or by 0.04 × 10²¹ V/m² where it is small.", "We haven't compared a gradient at Hg1, Hg2, Hg3 and Hg4 with measurement, so the known error doesn't cover it.", "Where the asymmetry is near 1, Vzz's sign and axis say little.", "The remaining notes are on the crystal's structure and ground state.", "The crystal's relaxation began in space group C2 with 10 atoms in the primitive cell, and ended within 0.03 Å of the higher symmetry of space group C2/m.", "We don't give the energy above the hull, which is in doubt."]}, "run_times": {"this_property": ["r²SCAN+rVV10 single point with electric field gradients (10 atoms, 1,470 k-points): 2.5 min on 16 vCPUs (Intel Xeon).", "r²SCAN+rVV10 single point with electric field gradients on a coarser k-mesh as a check (10 atoms, 720 k-points): 85 s on 16 vCPUs (Intel Xeon).", "Together these used 63 vCPU-minutes."]}}